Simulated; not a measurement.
{"formula": "BaGa2O4", "space_group": "Cmc2_1", "property": "spin–orbit splittings at the band edges", "method": {"name": "r²SCAN with spin–orbit coupling", "program": "dft", "known_error": "In our tests on 11 semiconductors with no atom heavier than tellurium, r²SCAN's split-off energies were typically 5% under the measured ones (in Carrier and Wei, arXiv:cond-mat/0403409), while its gaps are usually too narrow, and its spin splittings have had only one test against measurement (Sakano et al., arXiv:1205.3005)."}, "notes": ["The bands, and so the gap, were made self-consistent with spin–orbit coupling, with no atom moved.", "The remaining notes are on the crystal's structure and ground state.", "The gap in r²SCAN is typically 20 to 30% too narrow, by our tests."], "structure": {"cell": {"a": 8.51, "b": 18.835, "c": 5.336}, "sites": [["Ba", "4a", 0, 0.1195, 0], ["Ba", "4a", 0, 0.37, 0.4641], ["Ga", "8b", 0.2042, 0.2102, 0.4728], ["Ga", "8b", 0.216, 0.0442, 0.4936], ["O", "4a", 0, 0.0526, 0.4846], ["O", "4a", 0, 0.2205, 0.3655], ["O", "8b", 0.21, 0.3732, 0.8516], ["O", "8b", 0.2116, 0.2107, 0.818], ["O", "8b", 0.2244, 0.4635, 0.3241]], "relaxed_in": "r²SCAN", "starting_structure": "a guess, made by putting other elements into another crystal's structure, and relaxing or resizing it with learned potentials"}, "values": {"r²SCAN_gap_without_the_coupling_eV": 3.85, "r²SCAN_gap_with_the_coupling_eV": 3.84, "valence_top_at": "Γ", "conduction_bottom_at": "Γ", "valence_spin_splitting_meV": 1, "valence_spin_splitting_coefficient_α_eV_Å": "under 0.05", "conduction_spin_splitting_meV": 0, "conduction_spin_splitting_coefficient_α_eV_Å": "under 0.05"}, "ground_state": {"method": "r²SCAN", "program": "dft", "energy_above_hull_meV_per_atom": 0, "magnetic_order": "none"}, "notes_on_the_results": {"notes": ["Without the coupling, neither edge is a threefold level that lies clear of the other bands, so no split-off energy is given.", "Spins at the valence edge: the band's two branches lie within 1 meV of each other. Near Γ they have no splitting that is linear in k, or one with a coefficient under 0.05 eV Å.", "Spins at the conduction edge: the band's two branches lie within 1 meV of each other. Near Γ they have no splitting that is linear in k, or one with a coefficient under 0.05 eV Å."]}, "run_times": {"this_property": ["r²SCAN+SOC single point with band energies (28 atoms, 24 k-points, with a search for the band edges over many further k-points): 13 min on 16 vCPUs (AMD EPYC)."]}}